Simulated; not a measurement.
{"material": "A free film of non-polar orthorhombic (Pbcn) HfO2 with (101) faces, 7 layers of cations thick, at its crystal's own lattice, bare", "series": ["A free film of non-polar orthorhombic (Pbcn) HfO2 with (101) faces, at its crystal's own lattice, bare. What changes is the thickness.", "A free film of HfO2 with faces that come from the fluorite cube's {110}, 7 layers of cations thick, at its crystal's own lattice, bare. What changes is the phase and its face.", "A free film of a compound in the phase non-polar orthorhombic (Pbcn) with (101) faces, 7 layers of cations thick, at its crystal's own lattice, bare. What changes is the compound."], "method": "Plane-wave PAW DFT in VASP 6.6.1, with static nuclei and a 600 eV cutoff, on a neutral periodic film of Hf14O28 with 14 Å of vacuum and a dipole correction. It was cut from the crystal's r²SCAN+rVV10 structure (indexed on a cell of 4.899, 5.708 and 5.204 Å at 90.0°, 90.0° and 90.0°), with a face of 5.708 × 7.148 Å at 90.0°. Energies are on a 2×1 k-mesh that is shifted off Γ. Levels are on a 2×2 one with Γ, which can miss a band's edge, and so are HSE06's energies, as differences from r²SCAN+rVV10's. One-shot HSE06 is HSE06's energy and levels on r²SCAN+rVV10's orbitals, without self-consistency. There is no vibrational energy, substrate or electrode. The learned potential PET-MAD, with an electrostatic term of ours, relaxed 784 arrangements of a face on 3 cuts of the crystal, with the inside held, and then 50 whole films. It also relaxed 8 starts made from the forms that like films take at another thickness or strain, in a smaller cell or in a like compound. With steps from PET-MAD, r²SCAN+rVV10 relaxed 3 structures, and this is the lowest that keeps the phase. The others ended +0.01 and +0.01 eV from it. No larger cell was searched, and no other phase unless this film or a like one fell into it. Every atom was free, with no symmetry. The other functionals' values are single points on that structure and on its crystal's. By our own marks, a film keeps its phase if at most a twentieth of its middle layers' bonds break, as few are new, and as vectors they lie within 0.35 Å of the crystal's on average. A bond that moves by over 1.2 Å counts as broken.", "known_errors": ["r²SCAN+rVV10's bare surface energies, as means over Wulff shapes, against 17 measured on oxides, nearly all by calorimetry on powders: 28% off on average (our mark is 25%), and 7 are too large in size; the changes between them are 79% off (mark 50%), and 37 of 49 go the right way. This missed our marks. The measurements disagree too: monoclinic ZrO2 has 3.45 J/m² by its heat of solution (Radha et al., 2009), and 1.93 by that of adsorbing water (Drazin and Castro, 2015).", "r²SCAN+rVV10's shifts of the outer atoms, against 18 from diffraction on TiO2, Al2O3, MgO and ZnO: 64% off on average (our mark is 40%), and 12 are too large in size; 16 of 18 have the right sign. This missed our marks.", "The crystals' ionisation energies in HSE06, one-shot or self-consistent, against 9 from photoemission on oxides and GaN: 7% off on average (our mark is 10%), and 3 are too large in size; the changes between them are 71% off (mark 50%), and 24 of 27 go the right way. This missed our marks.", "A search with twice the effort, from another seed, found a lower form, by over 0.02 J/m², in 0 of 40 bare films that keep their phase. The largest gain was 0.00 J/m², or 0% of their mean surface energy.", "The records give the forms so found, but a film with no such start may have missed as much.", "In PBEsol, Quantum ESPRESSO's energies for each area differ from VASP's by 1.1% on average, in 82 of our bare films.", "On average over the 348 of our bare HfO2 films that had both, one-shot HSE06 differs from self-consistent HSE06 by 0.3% in the energy for each area, +0.05 eV (+0.6%) in the ionisation energy and +0.13 eV (+2.5%) in the gap.", "Another code, our DFT code, with its own PAW files, puts the polar, antipolar and tetragonal crystals' r²SCAN+rVV10 energies over the monoclinic's within 2.1 meV per cation of VASP's, and within 3.5%."], "thickness_at_the_crystal's_density_nm": 1.25, "r²SCAN+rVV10_phase": "Of the 54 bonds that its middle has as cut, it has broken 1, and it has made 0 new. As vectors they lie 0.20 Å from the crystal's. The coordination there is 5.8. So it keeps its phase.", "energies": {"about": "The film's energy over that of its crystal, for the area of its two faces, so it's their mean.", "surface_energy_J_per_m2": {"r²SCAN+rVV10": 1.965, "r²SCAN": 1.755, "PBEsol": 1.606, "LDA": 1.813, "one-shot HSE06": 1.65, "HSE06": 1.646, "spread_as_percent_of_the_main_value": 18}, "the_compound's_usual_phase": "monoclinic (P2₁/c)", "the_film's_energy_over_that_phase's_crystal_meV_per_cation": {"r²SCAN+rVV10": 835.2, "r²SCAN": 731.2, "PBEsol": 717.5, "LDA": 844.3, "one-shot HSE06": 665.9, "HSE06": 664.5}, "its_own_crystal's_part_of_that_meV_per_cation": {"r²SCAN+rVV10": 120.4, "r²SCAN": 92.7, "PBEsol": 133.1, "LDA": 184.9, "one-shot HSE06": 65.4, "HSE06": 65.5}}, "r²SCAN+rVV10_stress": {"about": "The film's stress beyond its crystal's, as the mean of its two faces. It's positive where a face would shrink, and x is along the cell's first axis.", "surface_stress_N_per_m": {"xx": 2.2, "yy": 5.45, "xy": -0.48}}, "levels_eV": {"the_top's_vacuum_over_the_bottom's": {"r²SCAN+rVV10": -0.31, "r²SCAN": -0.31, "PBEsol": -0.28, "LDA": -0.28, "HSE06": -0.33}, "about_the_edges": "Against the vacuum beside each face. The film's own edges are its last filled and first empty levels, wherever in the film they lie. The crystal's edges are those of the bulk, placed by the mean potential at the middle layers' cations, so they leave out surface states and confinement.", "the_film's_own_edges": {"r²SCAN+rVV10": {"top": {"ionisation_energy": 6.42, "electron_affinity": 2.07}, "bottom": {"ionisation_energy": 6.73, "electron_affinity": 2.38}, "gap": 4.34}, "one-shot HSE06": {"top": {"ionisation_energy": 7.16, "electron_affinity": 1.74}, "bottom": {"ionisation_energy": 7.47, "electron_affinity": 2.05}, "gap": 5.42}, "HSE06": {"top": {"ionisation_energy": 7.08, "electron_affinity": 1.83}, "bottom": {"ionisation_energy": 7.41, "electron_affinity": 2.15}, "gap": 5.26}}, "the_crystal's_edges": {"r²SCAN+rVV10": {"top": {"ionisation_energy": 6.83, "electron_affinity": 1.44}, "bottom": {"ionisation_energy": 7.14, "electron_affinity": 1.75}, "gap": 5.38}, "one-shot HSE06": {"top": {"ionisation_energy": 7.56, "electron_affinity": 0.97}, "bottom": {"ionisation_energy": 7.87, "electron_affinity": 1.28}, "gap": 6.59}, "HSE06": {"top": {"ionisation_energy": 7.51, "electron_affinity": 1.03}, "bottom": {"ionisation_energy": 7.84, "electron_affinity": 1.36}, "gap": 6.48}}}, "r²SCAN+rVV10_structure": {"about": "Coordinations are Hoppe's effective ones, with their weighted bond lengths. An anion's charge is Bader's, with its hydrogens'. A face's anions are those down to 1.2 Å under its outer layer of cations.", "space_group_within_0.05_A": "P1", "its_cut_leaves_two_like_faces": true, "the_crystal": {"coordination": 5.9, "bond_A": 2.081, "bader_charge_e": 2.67, "anions": ["8 O on 3 cations at 2.09 Å, -1.33 e"]}, "layers_of_cations_from_the_top": {"coordination": [4.6, 5.5, 5.8, 5.9, 5.8, 5.4, 4.9], "bond_A": [2.043, 2.089, 2.075, 2.079, 2.073, 2.091, 2.069], "bader_charge_e": [2.59, 2.65, 2.66, 2.66, 2.65, 2.64, 2.61]}, "spacings_between_them_A": [1.41, 1.981, 1.759, 1.717, 2.069, 1.217], "their_changes_from_the_crystal's_percent": [-20.9, 11.0, -1.4, -3.7, 16.0, -31.8], "each_face's_anions_and_any_foreign_ones_inside": {"top": ["2 O on 2 cations at 2.00 Å, -1.26 e", "3 O on 3 cations at 2.13 Å, -1.34 e"], "bottom": ["2 O on 2 cations at 2.01 Å, -1.26 e", "3 O on 3 cations at 2.12 Å, -1.32 e"]}, "cell_A": [[5.708, 0.0, 0.0], [0.0, 7.148, 0.0], [0.0, 0.0, 25.5]], "fractional_positions": {"O": "0.1798 0.0489 0.7258; 0.6205 0.1933 0.7078; 0.0427 0.5286 0.7037; 0.4881 0.5750 0.6971; 0.8918 0.8385 0.6576; 0.4083 0.8831 0.6410; 0.3826 0.2618 0.6267; 0.8907 0.3028 0.6229; 0.1142 0.6029 0.5878; 0.6103 0.6114 0.5758; 0.6144 0.0106 0.5592; 0.1043 0.0391 0.5540; 0.9006 0.3329 0.5093; 0.3972 0.3509 0.5060; 0.3910 0.7414 0.4895; 0.8899 0.7666 0.4829; 0.1103 0.0556 0.4417; 0.6174 0.0895 0.4331; 0.6071 0.4872 0.4185; 0.1148 0.4949 0.4064; 0.4053 0.8167 0.3720; 0.9196 0.8088 0.3634; 0.3810 0.2052 0.3536; 0.8512 0.2756 0.3372; 0.4444 0.5245 0.2994; 0.0046 0.5690 0.2884; 0.5709 0.9030 0.2867; 0.1265 0.0474 0.2742", "Hf": "0.3033 0.3029 0.7009; 0.2039 0.7921 0.6966; 0.7697 0.5643 0.6475; 0.6919 0.0751 0.6393; 0.1651 0.3300 0.5667; 0.3243 0.8201 0.5648; 0.6735 0.5473 0.4973; 0.8245 0.0507 0.4962; 0.3232 0.2786 0.4301; 0.1643 0.7645 0.4288; 0.6766 0.0247 0.3519; 0.7317 0.5513 0.3447; 0.2477 0.7961 0.3007; 0.1668 0.3078 0.3005"}}, "run_times": ["a crystal's r²SCAN+rVV10 relaxation in VASP, with steps from PET-MAD, 3 runs (12 to 24 atoms): 415 to 482 s each on 16 vCPUs (AMD EPYC).", "a search of the faces with the learned potential PET-MAD, 4 runs (42 atoms): 102 to 332 s each on 16 vCPUs (AMD EPYC, Intel Xeon).", "a film's r²SCAN+rVV10 relaxation in VASP, with steps from PET-MAD, 3 runs (42 atoms): 446 to 1,393 s each on 16 vCPUs (AMD EPYC).", "relaxations with the learned potential PET-MAD, 2 runs (42 atoms): 40 to 55 s each on 8 vCPUs (AMD EPYC).", "a film's single points in VASP, in r²SCAN+rVV10, r²SCAN, PBEsol and the LDA, with Bader's charges by critic2 (42 atoms): 455 s on 16 vCPUs (AMD EPYC).", "a film's one-shot HSE06 single point in VASP, after one in r²SCAN+rVV10 (42 atoms): 1,589 s on 16 vCPUs (AMD EPYC).", "a film's HSE06 single point in VASP, after one in r²SCAN+rVV10 (42 atoms): 3,353 s on 32 vCPUs (AMD EPYC).", "a crystal's single points in VASP, in r²SCAN+rVV10, r²SCAN, PBEsol and the LDA, with Bader's charges by critic2 (12 atoms): 142 s on 8 vCPUs (Intel Xeon).", "a crystal's one-shot HSE06 single point in VASP, after one in r²SCAN+rVV10, 3 runs (12 atoms): 134 to 192 s each on 8 vCPUs (AMD EPYC, Intel Xeon).", "a crystal's HSE06 single point in VASP, after one in r²SCAN+rVV10, 3 runs (12 atoms): 583 to 905 s each on 32 vCPUs (AMD EPYC, Intel Xeon).", "a crystal's single points in VASP, in r²SCAN+rVV10, r²SCAN, PBEsol and the LDA, with Bader's charges by critic2, 2 runs (12 atoms): 176 to 228 s each on 16 vCPUs (AMD EPYC).", "a crystal's r²SCAN+rVV10 relaxation in VASP, with steps from PET-MAD, 6 runs (12 atoms): 264 to 519 s each on 8 vCPUs (AMD EPYC)."]}